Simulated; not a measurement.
{"material": "amorphous SiO₂/largely crystalline HfO₂ with an oxide layer of 75% Po and 25% In", "family": "dipole layers between amorphous silica and largely crystalline hafnia", "design": {"dopant": "Po", "codopant": "In", "share": 25}, "added_cations_1e14_per_cm2": {"In": 1.81, "Po": 5.44}, "method": "Learned potentials made this structure. NEP89 quenched the two films, and PET-MAD relaxed them, and then, with every mass set to 25 u, melted the middle of the stack at 5000 K, held it at 3200 K for 4.5 ps, cooled it to 1400 K in 9 ps and then to 100 K, and relaxed it. r²SCAN at 500 eV (PAW, Γ point, dipole correction) then relaxed it for up to 12 steps, towards 0.12 eV/Å. Atoms tagged 0 stayed where the potentials put them, and those tagged 2 moved as one body. The undoped stacks' and crystalline oxides' values were calculated beforehand in the DFT code, with the same PAW files. A threshold shift is the vacuum step of a blank, which is the same stack with a layer of HfO₂, less this stack's.", "check_against_measurements": "This method missed its check: for six elements, differences between mean shifts were 0.32 V off, where 0.25 was allowed and predicting no change gives 0.44. That supports a large change's direction, and not its size. The other quantities are unchecked. No measured shift was compared for In. No measured shift was compared for Po.", "limits": "There is no silicon channel, gate metal or fixed charge, and the layer was put at the interface by hand. The potentials have no explicit long-range electrostatics. PET-MAD's energies favour large dipoles more than r²SCAN's do, so it probably exaggerates differences between layers. The slab's free faces can set its gap. The melt's height is fixed by an assumed volume for each oxide, which the added thickness mostly repeats.", "note": "This is one small glass. Its step scatters from glass to glass by 0.6 to 1.2 V, depending on the layer, so only the mean of many is a prediction. A state's shares are as the DFT code divides it among the atoms, and another division would give other shares.", "zero_of_the_shifts": "The blank only adds HfO₂ to HfO₂, which should shift nothing, yet its vacuum step lies 0.26 ± 0.05 V from that of the stack with no layer, for an unknown cause. So the zero of these shifts is unsure by about that much, and those from the blank were mostly more negative than the measured ones.", "threshold_shift_of_all_cells_V": {"mean": -0.716, "standard_error": 0.068, "cells": 125, "mean_from_the_stack_with_no_layer": -0.455}, "r2SCAN": {"vacuum_step_hafnia_less_silica_eV": -0.547, "slab_gap_eV": 1.512, "highest_filled_state_shares": {"O": 0.42, "Si": 0.01, "Hf": 0.03, "Po": 0.54, "In": 0.0}, "lowest_empty_state_shares": {"O": 0.46, "Si": 0.02, "Hf": 0.02, "Po": 0.5, "In": 0.01}, "threshold_shift_V": -1.093, "largest_force_left_eV_per_angstrom": 1.176, "dopants": {"In": {"effective_coordination_number": 4.29, "oxygen_bond_angstrom": 2.124, "share_of_its_oxygens_on_Si": 0.38, "share_of_its_oxygens_on_Hf": 0.38}, "Po": {"effective_coordination_number": 3.96, "oxygen_bond_angstrom": 2.148, "share_of_its_oxygens_on_Si": 0.33, "share_of_its_oxygens_on_Hf": 0.48}}, "Si_O_Si_bridges": 40, "oxygens_on_one_Si": 16, "O_O_bonds": 1}, "HSE06_on_that_structure": {"vacuum_step_hafnia_less_silica_eV": -0.605, "slab_gap_eV": 2.195}, "structure_from_the_learned_potentials": {"cell_angstrom": [10.5, 10.5, 29.0], "elements": "O O Si O Si O Si O O O O Si O Si O O Si O O O O O O Si O O O O Si O O O Si Si Si O O Si O O Si O Si O O Si Si O O Si O Si Si O Si Si O O O O O O O O O O O Si O O Si Si O O Hf Hf O O O Hf Hf O O O O Hf Hf O Hf O Hf Hf O O O O O O O Hf Hf O O O O O O O O O Hf Hf O O O Hf Hf O O Hf O Hf O O O O Hf O Hf Hf O Hf Hf O O O O O Hf O Hf O O O O Po O O O O In In Po Po O O Po O O O O O O Po O O Po", "tags": "00001100111011010101000000110000100001011011001110101111010001100100101011122122111212212221211121221111211112211212122221222111222112221212122111111111111111111111111", "positions_angstrom": [[2.664, 7.051, 7.276], [5.564, 3.476, 7.747], [6.219, 0.589, 6.777], [2.446, 10.055, 8.687], [4.488, 4.364, 11.665], [10.058, 8.056, 15.47], [6.163, 3.412, 6.246], [1.375, 8.033, 5.243], [6.429, 10.483, 12.835], [6.798, 6.56, 9.832], [4.662, 8.196, 13.937], [8.824, 4.387, 7.065], [2.248, 2.242, 13.546], [6.077, 3.685, 14.353], [7.292, 1.156, 7.889], [9.735, 8.442, 11.413], [5.41, 6.345, 5.753], [4.142, 7.154, 9.587], [6.736, 7.254, 5.444], [8.214, 10.286, 10.147], [0.376, 8.959, 7.494], [8.032, 5.595, 7.745], [9.531, 3.603, 8.305], [0.558, 3.048, 8.327], [3.46, 4.846, 8.325], [6.916, 9.828, 6.043], [2.899, 4.513, 12.006], [7.866, 2.789, 11.459], [0.179, 8.973, 5.896], [4.008, 6.889, 5.059], [3.392, 2.081, 8.347], [5.607, 4.732, 5.429], [9.807, 9.243, 16.532], [7.649, 8.38, 6.235], [3.836, 6.4, 8.203], [9.908, 4.815, 5.924], [5.872, 1.86, 5.78], [5.493, 10.068, 11.525], [5.21, 6.528, 7.352], [1.227, 7.904, 9.774], [9.613, 10.012, 10.942], [7.77, 8.082, 7.845], [5.446, 7.052, 10.567], [9.393, 6.709, 9.503], [9.162, 8.438, 5.597], [3.307, 0.58, 7.725], [7.958, 6.798, 8.767], [7.789, 2.446, 10.026], [0.24, 10.296, 9.833], [0.934, 4.253, 5.819], [9.765, 0.431, 12.229], [4.21, 3.451, 8.611], [7.254, 0.944, 9.536], [9.325, 1.599, 14.701], [1.078, 9.286, 8.901], [0.653, 6.824, 15.352], [0.987, 2.714, 5.197], [4.624, 3.578, 10.234], [1.383, 4.032, 7.348], [1.86, 5.415, 5.185], [4.829, 0.07, 7.473], [0.883, 3.156, 9.917], [3.97, 10.208, 12.014], [2.594, 0.757, 6.27], [7.766, 3.491, 6.265], [5.836, 0.553, 10.243], [0.278, 0.039, 5.39], [2.464, 6.873, 5.656], [4.286, 3.504, 20.244], [0.528, 1.597, 7.579], [10.47, 7.262, 10.58], [1.073, 1.298, 6.049], [4.585, 8.72, 18.251], [5.082, 3.755, 15.67], [0.785, 6.888, 18.636], [2.308, 8.741, 23.52], [0.837, 8.744, 22.127], [5.237, 3.681, 12.953], [8.808, 8.752, 21.919], [2.31, 1.739, 23.52], [5.901, 7.119, 18.541], [9.954, 10.366, 20.252], [6.866, 5.761, 17.288], [1.162, 10.492, 23.941], [0.372, 5.957, 11.445], [2.309, 5.237, 23.518], [10.225, 3.49, 22.404], [8.484, 10.014, 16.167], [7.562, 5.242, 23.504], [3.607, 6.99, 23.89], [4.972, 6.991, 22.414], [8.415, 1.853, 19.762], [3.606, 10.49, 23.895], [9.888, 3.482, 20.16], [10.493, 3.534, 12.71], [2.247, 0.02, 20.139], [8.808, 1.741, 21.922], [2.917, 10.098, 14.574], [0.84, 5.24, 22.121], [4.97, 10.491, 22.417], [3.369, 5.324, 19.874], [4.747, 10.497, 20.21], [1.746, 1.958, 18.707], [4.532, 5.416, 18.21], [3.554, 8.745, 21.934], [1.388, 6.651, 16.757], [1.672, 4.87, 18.897], [10.19, 5.518, 15.097], [7.179, 1.569, 18.081], [6.084, 8.742, 22.121], [4.973, 3.49, 22.414], [8.628, 5.228, 19.815], [6.781, 2.187, 14.464], [6.086, 1.739, 22.128], [7.222, 4.823, 14.482], [10.227, 6.992, 22.403], [3.279, 8.741, 19.825], [8.859, 6.994, 23.872], [6.416, 10.489, 23.939], [7.561, 8.743, 23.506], [8.812, 5.243, 21.919], [7.827, 1.389, 16.15], [1.162, 3.491, 23.941], [8.857, 10.494, 23.882], [3.558, 1.738, 21.934], [9.933, 7.039, 20.254], [8.489, 8.742, 19.79], [8.306, 3.382, 16.618], [7.564, 1.74, 23.51], [10.224, 10.494, 22.407], [3.606, 3.487, 23.89], [3.478, 1.654, 19.826], [5.919, 10.448, 18.423], [6.086, 5.242, 22.12], [6.417, 3.495, 23.935], [1.164, 6.989, 23.935], [7.097, 8.73, 18.237], [8.857, 3.493, 23.875], [0.768, 0.027, 18.753], [3.558, 5.237, 21.934], [8.42, 5.193, 16.052], [0.84, 1.742, 22.125], [6.418, 6.993, 23.934], [7.42, 0.013, 19.972], [1.183, 2.604, 15.918], [0.449, 3.321, 17.854], [7.39, 6.88, 19.909], [4.593, 1.677, 18.199], [1.7, 7.012, 14.142], [9.791, 8.7, 18.108], [5.103, 10.138, 14.598], [8.098, 1.331, 12.985], [1.744, 4.184, 13.658], [0.91, 0.992, 14.669], [7.369, 3.662, 19.645], [0.578, 10.297, 16.59], [5.725, 3.72, 17.698], [2.21, 6.984, 20.114], [1.737, 8.749, 18.5], [4.718, 7.0, 20.256], [9.74, 1.522, 18.206], [5.767, 8.507, 11.151], [5.996, 0.272, 16.272], [2.899, 8.629, 13.123], [5.093, 5.883, 11.62], [9.538, 5.625, 18.028], [9.821, 4.165, 10.929]]}, "structure_after_r2SCAN": {"cell_angstrom": [10.5, 10.5, 29.0], "elements": "O O Si O Si O Si O O O O Si O Si O O Si O O O O O O Si O O O O Si O O O Si Si Si O O Si O O Si O Si O O Si Si O O Si O Si Si O Si Si O O O O O O O O O O O Si O O Si Si O O Hf Hf O O O Hf Hf O O O O Hf Hf O Hf O Hf Hf O O O O O O O Hf Hf O O O O O O O O O Hf Hf O O O Hf Hf O O Hf O Hf O O O O Hf O Hf Hf O Hf Hf O O O O O Hf O Hf O O O O Po O O O O In In Po Po O O Po O O O O O O Po O O Po", "tags": "00001100111011010101000000110000100001011011001110101111010001100100101011122122111212212221211121221111211112211212122221222111222112221212122111111111111111111111111", "positions_angstrom": [[2.664, 7.051, 7.276], [5.564, 3.476, 7.747], [6.219, 0.589, 6.777], [2.446, 10.055, 8.687], [4.51, 4.37, 11.583], [9.966, 8.39, 15.124], [6.163, 3.412, 6.246], [1.375, 8.033, 5.243], [6.085, 10.588, 12.83], [6.784, 6.591, 9.821], [4.397, 8.272, 13.937], [8.824, 4.387, 7.065], [2.69, 2.062, 13.932], [5.897, 3.776, 14.108], [7.292, 1.156, 7.889], [9.769, 8.38, 11.422], [5.41, 6.345, 5.753], [4.138, 7.197, 9.559], [6.736, 7.254, 5.444], [8.185, 10.203, 10.122], [0.376, 8.959, 7.494], [8.032, 5.595, 7.745], [9.531, 3.603, 8.305], [0.558, 3.048, 8.327], [3.46, 4.846, 8.325], [6.916, 9.828, 6.043], [3.019, 4.418, 12.231], [8.06, 2.64, 11.455], [0.179, 8.973, 5.896], [4.008, 6.889, 5.059], [3.392, 2.081, 8.347], [5.607, 4.732, 5.429], [9.5, 9.437, 16.235], [7.649, 8.38, 6.235], [3.836, 6.4, 8.203], [9.908, 4.815, 5.924], [5.872, 1.86, 5.78], [5.304, 10.081, 11.457], [5.21, 6.528, 7.352], [1.228, 7.899, 9.749], [9.559, 9.947, 10.976], [7.77, 8.082, 7.845], [5.438, 7.093, 10.552], [9.389, 6.704, 9.495], [9.162, 8.438, 5.597], [3.307, 0.58, 7.725], [7.962, 6.794, 8.772], [7.81, 2.385, 10.038], [0.214, 10.274, 9.884], [0.934, 4.253, 5.819], [9.58, 0.333, 12.296], [4.21, 3.451, 8.611], [7.254, 0.9, 9.538], [9.075, 1.798, 14.597], [1.066, 9.298, 8.917], [0.313, 6.979, 15.116], [0.987, 2.714, 5.197], [4.585, 3.581, 10.18], [1.383, 4.032, 7.348], [1.86, 5.415, 5.185], [4.829, 0.07, 7.473], [0.975, 3.111, 9.895], [3.745, 10.115, 11.792], [2.594, 0.757, 6.27], [7.766, 3.491, 6.265], [5.804, 0.537, 10.196], [0.278, 0.039, 5.39], [2.464, 6.873, 5.656], [3.864, 3.572, 19.985], [0.528, 1.597, 7.579], [10.489, 7.21, 10.553], [1.073, 1.298, 6.049], [4.182, 8.807, 18.017], [4.453, 4.065, 14.94], [0.417, 7.001, 18.431], [1.85, 8.85, 23.279], [0.38, 8.853, 21.886], [5.504, 3.538, 12.554], [8.35, 8.861, 21.679], [1.852, 1.848, 23.279], [5.573, 7.302, 18.3], [9.548, 10.412, 20.036], [6.809, 6.333, 17.107], [0.704, 10.601, 23.7], [0.49, 5.913, 11.368], [1.851, 5.346, 23.277], [9.768, 3.599, 22.164], [8.164, 10.177, 15.824], [7.105, 5.351, 23.263], [3.149, 7.099, 23.649], [4.514, 7.1, 22.174], [7.823, 2.067, 19.546], [3.148, 10.599, 23.654], [9.454, 3.604, 19.839], [11.017, 3.386, 12.898], [1.785, 0.094, 19.971], [8.351, 1.85, 21.681], [2.431, 9.987, 14.307], [0.383, 5.349, 21.88], [4.512, 10.6, 22.176], [3.068, 5.425, 19.586], [4.315, 10.57, 20.066], [1.167, 2.078, 18.633], [4.27, 5.677, 17.909], [3.096, 8.854, 21.693], [0.998, 6.751, 16.544], [1.345, 4.973, 18.616], [9.685, 5.843, 14.897], [6.485, 1.864, 17.941], [5.626, 8.851, 21.88], [4.515, 3.599, 22.173], [8.096, 5.415, 19.578], [6.553, 2.335, 14.533], [5.628, 1.848, 21.887], [6.918, 4.969, 14.353], [9.77, 7.1, 22.162], [2.878, 8.86, 19.588], [8.401, 7.103, 23.632], [5.958, 10.598, 23.698], [7.103, 8.852, 23.265], [8.354, 5.352, 21.678], [7.592, 1.575, 16.203], [0.704, 3.6, 23.7], [8.4, 10.603, 23.642], [3.1, 1.847, 21.693], [9.523, 7.187, 19.997], [8.083, 8.935, 19.548], [8.301, 3.521, 16.538], [7.106, 1.849, 23.269], [9.766, 10.603, 22.166], [3.148, 3.596, 23.649], [2.981, 1.716, 19.556], [5.414, 10.566, 18.215], [5.628, 5.351, 21.879], [5.959, 3.604, 23.694], [0.707, 7.098, 23.695], [6.725, 8.956, 18.028], [8.399, 3.602, 23.634], [0.338, 0.157, 18.557], [3.1, 5.346, 21.693], [8.051, 5.343, 15.958], [0.382, 1.851, 21.884], [5.96, 7.102, 23.693], [6.984, 0.204, 19.767], [0.948, 2.901, 15.754], [-0.075, 3.532, 17.81], [6.976, 7.1, 19.77], [3.743, 1.17, 17.862], [1.46, 7.025, 13.981], [9.402, 8.853, 17.782], [4.613, 10.324, 14.523], [7.822, 1.226, 13.037], [2.348, 4.027, 14.092], [0.63, 1.265, 14.544], [6.886, 3.88, 19.521], [0.222, 10.581, 16.363], [4.864, 3.77, 17.129], [1.849, 7.068, 19.854], [1.323, 8.883, 18.276], [4.322, 7.106, 20.038], [9.102, 1.552, 17.974], [5.754, 8.536, 11.155], [5.685, 0.396, 16.106], [2.686, 8.516, 12.993], [5.039, 5.916, 11.57], [9.283, 5.619, 17.893], [10.156, 4.007, 11.237]]}, "run_times": ["melt and quench of 2 cells with the learned potential PET-MAD, 64 runs (167 atoms): 2,156 to 4,934 s each on 4 vCPUs (AMD EPYC, Intel Xeon).", "r²SCAN relaxation, 125 runs (167 atoms): 555 to 2,486 s each on 16 vCPUs (AMD EPYC, Intel Xeon).", "HSE06 single point, 4 runs (167 atoms): 668 to 1,699 s each on 16 vCPUs (AMD EPYC, Intel Xeon)."]}